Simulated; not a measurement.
{"formula": "TaRh3Al2", "space_group": "P4/mmm", "property": "electron–phonon coupling and superconductivity", "method": {"name": "Harmonic phonons and their coupling to the electrons by linear response in r²SCAN, without spin–orbit coupling, and then the isotropic Eliashberg equations, with an assumed μ* of 0.13, the conventional value (arXiv:cond-mat/9604124), which we take at the phonons' root mean square energy", "program": "dft", "known_error": "In our tests on 39 superconductors it gave 0.3 to 5.5 times the measured transition temperature, and typically 1.3 times, on 20 its λ was typically 1.5 times the value inferred from experiment, and a few metals that hardly superconduct, or don't, got transitions of up to 12 K."}, "notes": ["The mesh of phonons stands for a supercell 12 Å wide. The electrons' smearing of 0.4 eV, with which the phonons were calculated, can hide a weak charge-density wave. For the sums over the Fermi surface, the phonons and their coupling were interpolated onto a much denser mesh.", "With an eighth of the points on the mesh for the Fermi surface, λ comes out within 1%. The full mesh's density of states is within 3% of the converged one. The phonons' own mesh wasn't refined. At q = (0, 0, 0.5), q = (0.5, 0, 0.5) and q = (0.5, 0.5, 0.5) in the reciprocal axes of the cell that is given, where a distortion would double the primitive cell, the phonons are merely interpolated, so an instability there could be missed.", "Spin–orbit coupling is left out, which may matter with Ta.", "A transition temperature of zero means that none was found down to 0.1 K."], "caution": "Some of these results are doubtful; see the notes after them.", "values": {"electron_phonon_coupling_lambda": 0.32, "lambda_by_the_element_that_moves": {"Ta": 0.2, "Rh": 0.11, "Al": 0.02}, "three_lowest_branches_share_of_lambda_percent": 72, "most_strongly_coupled_share_of_the_zone_that_gives_half_of_lambda_percent": 25, "superconducting_temperature_K": 0.0, "superconducting_temperature_at_other_mu_star_K": {"0.10": 0.12, "0.16": 0}, "superconducting_temperature_anisotropic_K": 1.1, "sommerfeld_coefficient_with_phonon_enhancement_mJ_per_K2_per_mol_of_formula_units": 5.5, "states_of_both_spins_at_fermi_level_per_eV_per_atom": 0.3, "plasma_energy_eV": 5.4, "root_mean_square_fermi_speed_1e6_m_per_s": 0.73, "coupling_weighted_logarithmic_mean_phonon_energy_meV": 13, "coupling_weighted_root_mean_square_phonon_energy_meV": 16, "lambda_times_mean_square_phonon_energy_meV2": 85, "phonon_energy_below_which_half_of_lambda_lies_meV": 12, "highest_phonon_energy_meV": 50}, "structure": {"cell": {"a": 2.902, "c": 9.961}, "sites": [["Ta", "1a", 0, 0, 0], ["Rh", "1d", 0.5, 0.5, 0.5], ["Rh", "2h", 0.5, 0.5, 0.1914], ["Al", "2g", 0, 0, 0.3439]], "relaxed_in": "r²SCAN", "starting_structure": "a calculated one from the Open Quantum Materials Database"}, "ground_state": {"method": "r²SCAN", "program": "dft", "energy_above_hull_meV_per_atom": 0, "magnetic_order": "none"}, "notes_on_the_results": {"notes": ["The anisotropic transition temperature is from equations that let the gap vary over the Fermi surface, and follow the density of states away from the Fermi level. Its large difference from the isotropic one may rest on the coupling between a few states, which the mesh may not resolve.", "A run warned that the anisotropic equations gave gaps of both signs. An assumed μ* can then stand for too little repulsion, so their transition temperature may be too high."]}, "run_times": {"this_property": ["r²SCAN single point, 2 runs (6 atoms): 6 s (128 k-points) and 13 s (1,014 k-points) on 4 vCPUs (Intel Xeon).", "r²SCAN relaxation (6 atoms, 486 k-points, 4 steps): 14 s on 4 vCPUs (Intel Xeon).", "r²SCAN DFPT electron–phonon coupling with its ground state, Boltzmann resistivity and Eliashberg equations (6 atoms, 432 k-points, 16-point q-mesh, 8,192-point fine k- and q-mesh): 33 min on 16 vCPUs (Intel Xeon).", "Together these used 8.7 vCPU-hours."]}}